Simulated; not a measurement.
{"formula": "MgMnGaO4", "space_group": "P4_122", "property": "electric field gradients and quadrupole couplings", "method": {"name": "r²SCAN+U (U = 1.7 eV on Mn)", "program": "dft", "known_error": "In our tests on 74 crystals, none a known magnet or with a U, 83 quadrupole couplings lay typically 10% from the measured ones, but small ones can be far off, and in four salts with nearly degenerate d orbitals Fe's Mössbauer splittings were mostly 1.6 to 3 times too large."}, "notes": ["The gradients are for atoms at rest. Vzz is the tensor's principal value of largest size. A coupling is the size of eQVzz/h, for the isotope's tabulated quadrupole moment Q (Stone, IAEA, INDC(NDS)-0833, 2021). A site's number counts its element's sites in the structure's order.", "The gradients are those of the magnetic state, whose order, uneven filling of the orbitals or slight distortion can give a site a gradient or an asymmetry that the structure's symmetry forbids. Where it makes a site's atoms differ, the largest is given. An NQR line leaves out the hyperfine field of that order, which would split it.", "The remaining notes are on the crystal's structure and ground state.", "In our tests on oxides, the gap in r²SCAN with a U missed measured ones by 0.5 eV on average, and was about as often too wide as too narrow.", "r²SCAN+U can choose the wrong magnetic order, or give one to a crystal that really has none."], "caution": "Some of these results are doubtful; see the notes after them.", "structure": {"cell": {"a": 5.804, "c": 8.831}, "sites": [["Mg", "4c", 0.2484, 0.2484, 0.375], ["Mn", "4a", 0, 0.2512, 0], ["Ga", "4b", 0.5, 0.2504, 0], ["O", "8d", 0.0295, 0.2489, 0.7502], ["O", "8d", 0.2498, 0.4806, 0.9853]], "relaxed_in": "r²SCAN+U (U = 1.7 eV on Mn)", "starting_structure": "a calculated one from the Open Quantum Materials Database"}, "values": {"sites": {"Mg": {"Vzz_1e21_V_per_m2": -0.33, "asymmetry": 0.34, "isotope": "25Mg", "quadrupole_coupling_size_MHz": 1.6, "highest_NQR_line_MHz": 0.471}, "Mn": {"Vzz_1e21_V_per_m2": -4.16, "asymmetry": 0.72, "isotope": "55Mn", "quadrupole_coupling_size_MHz": 33.2, "highest_NQR_line_MHz": 9.2}, "Ga": {"Vzz_1e21_V_per_m2": 6.48, "asymmetry": 0.42, "Vzz_axis": "towards a neighbouring O", "isotope": "69Ga", "quadrupole_coupling_size_MHz": 26.8, "highest_NQR_line_MHz": 13.8}, "O1": {"Vzz_1e21_V_per_m2": -3.3, "asymmetry": 0.97, "isotope": "17O", "quadrupole_coupling_size_MHz": 2.04, "highest_NQR_line_MHz": 0.542}, "O2": {"Vzz_1e21_V_per_m2": 1.67, "asymmetry": 0.87, "isotope": "17O", "quadrupole_coupling_size_MHz": 1.04, "highest_NQR_line_MHz": 0.28}}}, "ground_state": {"method": "r²SCAN+U", "program": "dft", "energy_above_hull_meV_per_atom": 33, "magnetic_order": "antiferromagnetic"}, "notes_on_the_results": {"notes": ["By Löwdin's projections, Ga's p orbital along the axis of Vzz holds 0.45 electrons, and the two across it 0.46 each on average. These counts move charge from anions to cations, so they compare only between sites with like neighbours, and to about 0.03 electron. In our tests an imbalance of under 0.2 electron followed the gradient poorly.", "Where the asymmetry is near 1, Vzz's sign and axis say little.", "The remaining notes are on the crystal's structure and ground state.", "In rougher runs, whose k-points may differ, another magnetic order lies only 2.0 meV per Mn above the one that is given, and has a gap in r²SCAN+U that is about 0.5 eV narrower.", "The electrons with a U may settle in several states, and this is the lowest that a search found in this cell."]}, "run_times": {"this_property": ["r²SCAN+U single point with electric field gradients (56 atoms, 96 k-points, spin-polarised): 73 s on 16 vCPUs (AMD EPYC).", "r²SCAN+U single point (56 atoms, 96 k-points, spin-polarised): 1.8 min on 16 vCPUs (AMD EPYC).", "Together these used 48 vCPU-minutes."]}}